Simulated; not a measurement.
{"formula": "Ba3TiSn2O9", "space_group": "P-3m1", "property": "electric field gradients and quadrupole couplings", "method": {"name": "r²SCAN", "program": "dft", "known_error": "In our tests on 74 crystals, 83 quadrupole couplings of various elements lay typically 10% from the measured ones, and within 25% four times in five, though small ones can be far off."}, "notes": ["The gradients are for atoms at rest. Vzz is the tensor's principal value of largest size. A coupling is the size of eQVzz/h, for the isotope's tabulated quadrupole moment Q (Stone, IAEA, INDC(NDS)-0833, 2021). A site's number counts its element's sites in the structure's order.", "Spin–orbit coupling is left out, which can move the gradients at and beside Sn. In our tests it moved some heavy elements' by next to nothing, and Bi's in Bi₂Se₃ by over half.", "The remaining notes are on the crystal's structure and ground state.", "In a wide-gap oxide of Ti, V, Nb, Ta, Mo or W, the gap in r²SCAN is typically 0 to 15% below the measured edge of absorption, by our tests."], "structure": {"cell": {"a": 5.777, "c": 7.077}, "sites": [["Ba", "1a", 0, 0, 0], ["Ba", "2d", "1/3", "2/3", 0.3347], ["Ti", "1b", 0, 0, 0.5], ["Sn", "2d", "1/3", "2/3", 0.829], ["O", "3e", 0.5, 0, 0], ["O", "6i", 0.1626, 0.8374, 0.6613]], "relaxed_in": "r²SCAN", "starting_structure": "a calculated one from the Alexandria database"}, "values": {"sites": {"Ba1": {"Vzz_1e21_V_per_m2": -0.5, "asymmetry": 0.0, "isotope": "137Ba", "quadrupole_coupling_size_MHz": 2.83, "highest_NQR_line_MHz": 1.42}, "Ba2": {"Vzz_1e21_V_per_m2": 0.33, "asymmetry": 0.0, "isotope": "137Ba", "quadrupole_coupling_size_MHz": 1.86, "highest_NQR_line_MHz": 0.928}, "Ti": {"Vzz_1e21_V_per_m2": 0.36, "asymmetry": 0.0, "Vzz_axis": "along c", "isotope": "49Ti", "quadrupole_coupling_size_MHz": 2.15, "highest_NQR_line_MHz": 0.46}, "Sn": {"Vzz_1e21_V_per_m2": -0.19, "asymmetry": 0.0}, "O1": {"Vzz_1e21_V_per_m2": 10.5, "asymmetry": 0.0, "isotope": "17O", "quadrupole_coupling_size_MHz": 6.52, "highest_NQR_line_MHz": 1.96}, "O2": {"Vzz_1e21_V_per_m2": 7.03, "asymmetry": 0.0, "isotope": "17O", "quadrupole_coupling_size_MHz": 4.35, "highest_NQR_line_MHz": 1.31}}}, "ground_state": {"method": "r²SCAN", "program": "dft", "energy_above_hull_meV_per_atom": 0, "magnetic_order": "none"}, "run_times": {"this_property": ["r²SCAN single point with electric field gradients (15 atoms, 243 k-points): 14 s on 4 vCPUs (AMD EPYC)."]}}